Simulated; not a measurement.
{"formula": "KMnTc2O8", "space_group": "P-3m1", "property": "orbital make-up of the electronic states", "method": {"name": "r²SCAN, with Löwdin's projections of the states", "program": "our DFT code", "known_error": "In our tests on 61 crystals, our DFT code and VASP agreed within 0.05 eV on a centre and 1 point on a share nine times in ten, but another choice of orbitals often changes a share by 10 to 60% of itself, and typically moves a centre by 0.1 eV, or by 0.3 for an early metal's d and 0.7 for a metal's p."}, "notes": ["Our DFT code projects the states on free atoms' orbitals, made orthogonal by Löwdin's method, and our own script averages over energy, so counts and shares are approximate.", "A shell's centre is the mean energy of the middle 80% of its filled states, over all its element's atoms, and its marks are the means around their 10% and 90% points. Its count includes its share of the bonds, so a formally empty shell has one too.", "What a shell has below the lowest energy that is counted, as in the 2s bands of N, O and F, is left out, so its count can be short.", "Energies are from the Fermi level, and states are counted down to −12 eV, or −17 for K 3p. A shell may have gaps between its marks, so its centre is a mean and needn't be a level. Weight in a distant band can pull a mark far out, and the centre too.", "Densities of states are of both spins, and are converged to about 5%, except beside narrow peaks and in dips. Those at the Fermi level are averaged over about 0.1 eV, so beside a steep edge they take in its tail.", "The empty d shell of K isn't projected on, though those of Ca, Sr and Ba are. So the other atoms' figures take in part of that weight, and can read up to about a fifth higher than they would beside one of those three.", "The rest of the states lies in shells that aren't named, such as most elements' outer s, or in no orbital, as between the atoms. Most metals' empty p shells aren't projected on, so their neighbours' counts and shares take in part of that weight.", "The remaining notes are on the crystal's structure and ground state.", "Without a U, r²SCAN can turn an insulating oxide or halide with moments into a metal.", "r²SCAN can give a metal moments that are too large, or that the real one lacks, and can choose the wrong order."], "caution": "The crystal's structure or ground state is in some doubt; see the notes after the results.", "values": {"filled_shells": {"K 3p": {"electrons_per_atom": 6.0, "centre_eV": -14.13, "lower_mark_eV": -14.2, "upper_mark_eV": -14.1}, "Mn 3d": {"electrons_per_atom": 5.1, "centre_eV": -2.85, "lower_mark_eV": -6.5, "upper_mark_eV": -1.2}, "Tc 4d": {"electrons_per_atom": 4.3, "centre_eV": -7.3, "lower_mark_eV": -8.1, "upper_mark_eV": -3.7}, "O 2p": {"electrons_per_atom": 4.8, "centre_eV": -5.37, "lower_mark_eV": -7.8, "upper_mark_eV": -3.7}}, "states_at_the_fermi_level_per_eV_per_atom": 0.42, "mean_states_per_eV_per_atom_in_ranges_from_the_fermi_level": {"−1.5 to 0 eV": 0.17, "−0.3 to 0 eV": 0.28, "0 to 0.3 eV": 0.54, "0 to 1.5 eV": 0.39}, "shares_at_the_fermi_level_percent": {"Tc 4d": 48, "O 2p": 41, "Mn 3d": 7, "the rest": 4}, "states_at_the_fermi_level_per_eV_per_atom_of_its_element": {"Mn 3d": 0.33, "Tc 4d": 1.21, "O 2p": 0.26}}, "structure": {"cell": {"a": 5.711, "c": 7.131}, "sites": [["K", "1a", 0, 0, 0], ["Mn", "1b", 0, 0, 0.5], ["Tc", "2d", "1/3", "2/3", 0.2426], ["O", "2d", "1/3", "2/3", 0.0019], ["O", "6i", 0.1664, 0.8336, 0.323]], "relaxed_in": "r²SCAN", "starting_structure": "a calculated one from the Alexandria database"}, "ground_state": {"method": "r²SCAN", "program": "our DFT code", "energy_above_hull_meV_per_atom": 115, "magnetic_order": "ferromagnetic", "kind_of_order_is_decided_in_this_method": false}, "notes_on_the_results": {"notes": ["Within 1.5 eV of the Fermi level the density of states, per eV and atom and averaged over about 0.1 eV, is highest (1.07) at +0.70 eV. It stays above half of that from +0.48 to +0.83 eV. Unaveraged, it is under 0.002, as in a gap or a very light band, from about −1.12 to −0.27 eV.", "The remaining notes are on the crystal's structure and ground state.", "The magnetic order is undecided, since the lowest states are too close to rank with confidence.", "The Mn ions lie on a symmetry axis and, by a rough count from the net moment, may have their d level partly filled. Uniform strains that split it led to no clearly lower state, but no run started from a Jahn–Teller distortion that alternates from ion to ion. So r²SCAN could have missed a gap that needs such a distortion, or an order of the orbitals or charges.", "The ground state's Fermi level lies about 0.3 eV above a gap of about 0.9 eV, with 1 electron between them for every 12 atoms."]}, "run_times": {"this_property": ["Our DFT code, r²SCAN single point with density of states (12 atoms, 245 k-points, 1,521-point k-mesh for the density of states, spin-polarised): 23 s on 16 vCPUs (Intel Xeon)."]}}